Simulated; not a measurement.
{"material": "amorphous Ni₆₅Zn₃₅", "nominal_atomic_percent": {"Ni": 65.0, "Zn": 35.0}, "how_its_cells_were_made": "The learned potential PET-MAD-S 1.6 cooled 6 melts of about 100 atoms (starting temperature 1300 to 1500 K) at 92 to 100 K/ps, with its pressure corrected to DFT's, to 45% of their starting temperature, and then to 300 K in a few ps. VASP, in r²SCAN at one k-point, without spin, then relaxed each glass's atoms and volume at 0 K. So fast a quench leaves more disorder than a real glass has, and the composition may really crystallise or unmix.", "cell": "Number 2 of 3. One cell's values scatter about the glass's.", "atoms_in_the_cell": {"Ni": 65, "Zn": 35}, "structure": {"method": "A learned potential's quench, relaxed in r²SCAN by VASP.", "cubic_cell_side_angstrom": 10.51, "positions_angstrom": {"Ni": [[5.63, 6.06, 7.76], [1.07, 4.47, 4.57], [5.84, 3.21, 3.77], [0.44, 4.19, 0.25], [1.68, 7.46, 7.47], [5.22, 2.05, 5.99], [1.76, 4.05, 2.32], [4.22, 9.78, 5.46], [6.06, 4.21, 1.19], [9.22, 2.5, 10.34], [5.8, 1.85, 1.73], [2.4, 9.74, 7.03], [1.96, 9.5, 0.55], [2.32, 1.85, 3.09], [3.64, 9.29, 3.04], [5.44, 0.55, 10.07], [0.42, 0.68, 6.88], [10.07, 8.81, 3.58], [0.54, 6.77, 4.42], [8.44, 2.94, 8.1], [2.03, 10.47, 4.7], [4.82, 4.42, 9.45], [9.86, 3.37, 6.35], [6.46, 7.99, 6.24], [8.84, 9.38, 7.2], [8.55, 4.54, 0.82], [1.33, 5.34, 8.65], [8.02, 5.32, 7.01], [10.01, 4.44, 2.65], [6.87, 8.41, 0.2], [7.15, 6.4, 1.51], [7.86, 8.63, 2.39], [3.45, 6.3, 8.79], [4.64, 7.31, 4.54], [7.59, 4.65, 3.13], [10.43, 0.4, 0.23], [9.05, 9.03, 9.71], [1.19, 7.33, 10.0], [10.12, 0.41, 4.54], [2.46, 8.13, 5.02], [1.67, 3.74, 6.83], [1.04, 0.02, 2.44], [3.04, 7.35, 1.1], [3.61, 0.6, 1.45], [8.62, 1.16, 6.23], [4.6, 2.16, 8.41], [4.19, 2.55, 0.15], [9.99, 7.25, 8.24], [3.95, 4.19, 7.17], [5.34, 7.8, 2.22], [7.12, 1.08, 3.93], [8.25, 9.39, 4.82], [0.89, 6.23, 1.61], [5.32, 8.12, 8.89], [2.6, 3.31, 9.02], [6.01, 9.26, 4.05], [3.0, 8.66, 9.08], [4.42, 9.06, 0.39], [0.17, 5.65, 6.61], [1.6, 8.23, 2.74], [7.98, 2.53, 1.96], [9.18, 0.73, 8.62], [7.02, 9.74, 8.68], [10.27, 8.69, 1.24], [6.78, 1.36, 7.96]], "Zn": [[5.09, 6.49, 0.18], [8.98, 0.22, 2.44], [0.41, 2.5, 8.6], [7.08, 7.02, 4.07], [9.16, 5.12, 4.82], [7.62, 7.44, 8.34], [0.35, 8.91, 5.91], [7.11, 5.29, 9.59], [8.93, 7.33, 5.92], [10.47, 2.22, 2.0], [2.88, 1.59, 6.8], [4.07, 7.78, 6.88], [6.53, 10.44, 6.09], [1.06, 2.17, 5.06], [4.72, 10.27, 7.82], [9.26, 6.78, 0.1], [6.0, 10.1, 1.87], [9.28, 6.7, 2.69], [1.84, 2.12, 0.56], [9.55, 4.87, 8.88], [0.66, 9.52, 8.76], [2.77, 5.03, 0.3], [4.57, 1.01, 3.8], [7.83, 0.42, 0.21], [2.73, 6.14, 3.31], [9.15, 2.58, 4.08], [5.66, 5.18, 5.5], [5.23, 5.53, 2.99], [7.41, 3.17, 5.63], [2.89, 0.61, 9.41], [2.64, 5.84, 5.93], [3.99, 3.39, 2.3], [6.24, 3.75, 7.64], [3.42, 3.44, 4.82], [6.74, 2.68, 10.04]]}}, "density": {"method": "The volume that VASP's r²SCAN gave after the learned potential's quench.", "known_error": "Against 31 measured amorphous metals it was 3% high on average, and its root-mean-square error in a change was 9%.", "g_per_cm3": 8.73}, "resistivity": {"method": "Calculated by the Kubo–Greenwood formula, in r²SCAN without spin, by our plane-wave PAW DFT code, at 500 eV on a shifted 3×3×3 mesh. The formula's delta function is broadened to a half-width of 0.1 eV at 1/e of its height. The conductivity is averaged over the axes. The structure is VASP's relaxed one, with no thermal motion, so the temperature enters only by the Fermi function. Spin–orbit coupling, localisation beyond the cell, and a real sample's impurities, voids and surfaces are left out.", "known_error": "It narrowly missed our bar on 93 measured amorphous metals with under 40% of Mn, Fe and Co. It was about 10% low on average, and the root-mean-square error of the logarithm was 26% (32% among films), against 53% for one constant. By a split made afterwards, the 71 that are based on transition metals give 21% against 28%, with 83% of clearly different pairs in the right order, where our bar is 85%. All ten that measure over 300 µΩ cm came out at 0.4 to 0.7 of that. Only one of the 93 held nitrogen, and none was a boride or phosphide of an early transition metal.", "cautions": ["Some of these results are doubtful; see the notes after them."], "at_300_k_microohm_cm": 96.5, "at_other_broadenings_microohm_cm": {"0.05 eV": 98.2, "0.2 eV": 108.0, "0.4 eV": 125.0}, "notes_on_the_results": {"cautions": ["In this cell, the program found no broadening at which the conductivity is level at 300 K.", "Among the 16 checked alloys that were calculated at under 100 µΩ cm, one constant did nearly as well as this method (27% against 24%), and so good a conductor can need a larger cell."]}}, "density_of_states": {"method": "Our sums over the same levels, in r²SCAN without spin, by our plane-wave PAW DFT code, each broadened by exp(−x²/s²) with s = 0.15 eV, and counting both spins.", "known_error": "It wasn't checked against measurements. A measured Sommerfeld coefficient is larger than the bare one, by the electrons' coupling to vibrations and spins.", "at_the_fermi_level_per_ev_and_atom": 0.89}, "run_times": ["r²SCAN ground state and Kubo–Greenwood sums in our DFT code (100 atoms): 205 s on 16 vCPUs (AMD EPYC)."]}